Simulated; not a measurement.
{"formula": "AgBSe2", "space_group": "Cc", "property": "effective masses", "method": {"name": "r²SCAN without spin–orbit coupling or phonons, as the bare bands' conductivity masses, averaged over each edge's carriers at 300 K", "program": "The DFT code and BoltzTraP2 26.3.1", "known_error": "In our tests against HSE06 with spin–orbit coupling, r²SCAN's mean masses were 8% off for the electrons of 12 semiconductors and 13% off for the holes of nine, which were mostly too light."}, "notes": ["A carrier's mass is the harmonic mean over directions.", "The distance to the next band is the least at one k-point, among the states within 0.1 eV of the edge.", "Coordinates of k are in the reciprocal axes of the conventional cell.", "The remaining notes are on the crystal's structure and ground state.", "r²SCAN puts Cu's and Ag's filled d levels too high, so such a compound's gap is typically 0.6 to 1.1 eV too narrow, and can close."], "caution": "The crystal's structure or ground state is in some doubt; see the notes after the results.", "values": {"electron_mass_mₑ": 0.75, "electron_masses_by_direction_mₑ": {"at 6° from the normal to the ab plane": 0.38, "along b": 1.2, "at 6° from a": 1.8}, "electron_density_of_states_mass_mₑ": 1.4, "effective_density_of_conduction_states_at_300_K_per_cm3": 4.2e+19, "conduction_bottom_at": "zone-boundary point k = (0.5, 0.5, 0)", "distance_to_the_next_conduction_band_eV": 1.5, "hole_mass_mₑ": 0.88, "hole_masses_by_direction_mₑ": {"at 3° from a": 0.5, "at 3° from the normal to the ab plane": 1.1, "along b": 2.0}, "hole_density_of_states_mass_mₑ": 0.95, "effective_density_of_valence_states_at_300_K_per_cm3": 2.3e+19, "valence_top_at": "zone-boundary point k = (0, 1, 0)", "distance_to_the_next_valence_band_eV": 0.33}, "structure": {"cell": {"a": 4.51, "b": 14.973, "c": 5.925, "beta": 111.3}, "sites": [["Ag", "4a", 0, 0.2028, 0], ["B", "4a", 0.1437, 0.4467, 0.8768], ["Se", "4a", 0.1221, 0.3292, 0.74], ["Se", "4a", 0.1384, 0.4398, 0.2107]], "relaxed_in": "r²SCAN", "starting_structure": "a calculated one from the Alexandria database"}, "ground_state": {"method": "r²SCAN", "program": "dft", "energy_above_hull_meV_per_atom": 73, "magnetic_order": "none"}, "notes_on_the_results": {"notes": ["The remaining notes are on the crystal's structure and ground state.", "Another structure of this formula, one built by analogy with a form of CuBSe₂, in space group I-42d, lies 19 meV per atom below the crystal."]}, "run_times": {"this_property": ["r²SCAN single point with band energies (8 atoms, 48 k-points, bands at 92 k-points): 21 s on 4 vCPUs (AMD EPYC).", "r²SCAN single point with band energies, 4 runs (8 atoms, 48 k-points): from 13 s (bands at 320 k-points) to 17 s (bands at 284 k-points) on 16 vCPUs, summing to 59 s.", "BoltzTraP2, band interpolation and Boltzmann transport (8 atoms, 4 bands, 599 irreducible k-points): 5 s on 4 vCPUs (AMD EPYC).", "Together these used 17 vCPU-minutes."]}}